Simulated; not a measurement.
{"formula": "SrSiO3", "space_group": "Pna2_1", "property": "effective masses", "method": {"name": "r²SCAN without spin–orbit coupling or phonons, as the bare bands' conductivity masses, averaged over each edge's carriers at 300 K", "program": "The DFT code and BoltzTraP2 26.3.1", "known_error": "We have no test on bands as narrow as its holes', whose masses depend strongly on the functional, and whose real carriers often hop as small polarons, while in our tests the electrons' masses of 12 semiconductors were 8% off HSE06's."}, "notes": ["A carrier's mass is the harmonic mean over directions.", "The distance to the next band is the least at one k-point, among the states within 0.1 eV of the edge.", "The remaining notes are on the crystal's structure and ground state.", "The gap in r²SCAN is typically 20 to 30% too narrow, by our tests."], "caution": "The crystal's structure or ground state is in some doubt; see the notes after the results.", "structure": {"cell": {"a": 6.445, "b": 11.327, "c": 4.688}, "sites": [["Sr", "4a", 0.0908, 0.1326, 0], ["Si", "4a", 0.1404, 0.4682, 0.0655], ["O", "4a", 0.0793, 0.5028, 0.3993], ["O", "4a", 0.1659, 0.0527, 0.4878], ["O", "4a", 0.2066, 0.3327, 0.037]], "relaxed_in": "r²SCAN", "starting_structure": "a calculated one from the Alexandria database"}, "values": {"electron_mass_mₑ": 0.52, "electron_masses_by_direction_mₑ": {"along a": 0.51, "along c": 0.52, "along b": 0.53}, "electron_density_of_states_mass_mₑ": 0.52, "effective_density_of_conduction_states_at_300_K_per_cm3": 9.3e+18, "conduction_bottom_at": "Γ", "distance_to_the_next_conduction_band_eV": 1.02, "hole_mass_mₑ": 11, "hole_masses_by_direction_mₑ": {"along b": 8.1, "along a": 14, "along c": 15}, "hole_density_of_states_mass_mₑ": 14, "effective_density_of_valence_states_at_300_K_per_cm3": 1.3e+21, "valence_top_at": "Γ", "distance_to_the_next_valence_band_eV": 0.0}, "ground_state": {"method": "r²SCAN", "program": "dft", "energy_above_hull_meV_per_atom": 75, "magnetic_order": "none"}, "notes_on_the_results": {"notes": ["The remaining notes are on the crystal's structure and ground state.", "The crystal lies 75 meV per atom above another structure of this formula, a measured one (COD 2006166) in space group C2/c."]}, "run_times": {"this_property": ["r²SCAN single point with band energies, 5 runs (20 atoms, 30 k-points): from 11 s (bands at 40 k-points) to 53 s (bands at 320 k-points) on 16 vCPUs (AMD EPYC), summing to 2.3 min.", "BoltzTraP2, band interpolation and Boltzmann transport (20 atoms, 7 bands, 490 irreducible k-points): 4 s on 4 vCPUs (Intel Xeon).", "Together these used 37 vCPU-minutes."]}}